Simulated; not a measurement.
{"formula": "Ce3Sn7", "space_group": "Cmmm", "property": "electric field gradients and quadrupole couplings", "method": {"name": "r²SCAN", "program": "dft", "known_error": "These runs use the DFT code's usual PAW data, as the ground state did."}, "notes": ["The gradients are for atoms at rest. Vzz is the tensor's principal value of largest size. A site's number counts its element's sites in the structure's order.", "Spin–orbit coupling is left out, which can move the gradients at and beside Ce and Sn. In our tests it moved some heavy elements' by next to nothing, and Bi's in Bi₂Se₃ by over half.", "The gradients are those of the magnetic state, whose order, uneven filling of the orbitals or slight distortion can give a site a gradient or an asymmetry that the structure's symmetry forbids. Where it makes a site's atoms differ, the largest is given.", "The remaining notes are on the crystal's structure and ground state.", "r²SCAN leaves the 4f electron of trivalent Ce at the Fermi level, which can make an insulator a metal. A partly filled 4f shell has several states in r²SCAN, and a calculation can end in one that is up to 0.1 eV per atom above the lowest.", "r²SCAN can give a metal moments that are too large, or that the real one lacks, and can choose the wrong order."], "caution": "Some of these results are doubtful; see the notes after them.", "values": {"sites": {"Ce1": {"Vzz_1e21_V_per_m2": null}, "Ce2": {"Vzz_1e21_V_per_m2": null}, "Sn1": {"Vzz_1e21_V_per_m2": 22.0, "asymmetry": 0.01, "Vzz_axis": "along b"}, "Sn2": {"Vzz_1e21_V_per_m2": 21.2, "asymmetry": 0.36, "Vzz_axis": "along c"}, "Sn3": {"Vzz_1e21_V_per_m2": 19.6, "asymmetry": 0.37, "Vzz_axis": "along a"}, "Sn4": {"Vzz_1e21_V_per_m2": -19.5, "asymmetry": 0.8, "Vzz_axis": "along c"}}}, "structure": {"cell": {"a": 4.554, "b": 26.01, "c": 4.639}, "sites": [["Ce", "2a", 0, 0, 0], ["Ce", "4i", 0, 0.183, 0], ["Sn", "2c", 0.5, 0, 0.5], ["Sn", "4i", 0, 0.4071, 0], ["Sn", "4j", 0, 0.0939, 0.5], ["Sn", "4j", 0, 0.2878, 0.5]], "relaxed_in": "r²SCAN", "starting_structure": "a calculated one from the Materials Project"}, "ground_state": {"method": "r²SCAN", "program": "dft", "energy_above_hull_meV_per_atom": 0, "magnetic_order": "antiferromagnetic", "kind_of_order_is_decided_in_this_method": false}, "notes_on_the_results": {"notes": ["In 10²¹ V/m², Vzz comes out as +4.02 (asymmetry 0.50) at Ce1 and +2.32 (asymmetry 0.72) at Ce2. That isn't given as a value, since the f shell may be partly filled, and this calculation can't be relied on for which of its orbitals are filled.", "Where the asymmetry is near 1, Vzz's sign and axis say little.", "The remaining notes are on the crystal's structure and ground state.", "A further run with spin–orbit coupling ended with markedly other moments than the ground state's, which may or may not be the coupling's doing."]}, "run_times": {"this_property": ["r²SCAN single point with electric field gradients (20 atoms, 384 k-points, spin-polarised): 10 min on 16 vCPUs (Intel Xeon).", "r²SCAN single point with electric field gradients on a coarser k-mesh as a check (20 atoms, 180 k-points, spin-polarised): 2.5 min on 16 vCPUs (Intel Xeon).", "Together these used 3.3 vCPU-hours."]}}